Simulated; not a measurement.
{"formula": "Ni2MnSn", "space_group": "Fm-3m", "property": "an error bar on a formation energy", "method": {"name": "BEEF-vdW's ensemble, starting from the crystal as relaxed in r²SCAN", "program": "VASP 6.6.1", "settings": {"compare": "elements"}, "run_in": "BEEF-vdW", "as_run": ["Energies in BEEF-vdW, by VASP. Each spread is one standard deviation over its ensemble of functionals, with the structures and densities held.", "The crystal was relaxed again in BEEF-vdW, from its ground state's magnetic order, and its volume grew by 4.1%."], "by_quantity": ["formation energy: BEEF-vdW, with its ensemble's spread"], "in_general": "The crystal, its elements and competing phases are relaxed in BEEF-vdW, a trained functional with an ensemble of variants (Wellendorff et al., 2012). Of our 124 nonmagnetic compounds, 65% had a measured enthalpy within one spread. BEEF-vdW's formation enthalpies were 0.18 eV per atom too shallow for insulators, 0.12 for carbides, nitrides and borides, and about right for intermetallics. The spread misses errors that all variants share, as in NiO. VASP gives the energies, their parts, forces and stresses, and ASE makes the ensemble's members from the parts. Our own scripts step the structures to their minima, take differences between phases, and work out the members' spread and shares."}, "notes": ["Energies in BEEF-vdW, by VASP. Each spread is one standard deviation over its ensemble of functionals, with the structures and densities held.", "It wasn't set against any competing phase.", "All the ensemble's functionals are GGAs, so its spread leaves out what a U or exact exchange would do to d or f electrons with moments. Our 124 test compounds had no moments."], "values": {"formation_energy_in_BEEF-vdW_in_eV_per_atom": -0.202, "spread_of_the_formation_energy_over_BEEF-vdW's_ensemble_in_eV_per_atom": 0.137}, "structure": {"cell": {"a": 6.019}, "sites": [["Ni", "8c", 0.25, 0.25, 0.25], ["Mn", "4a", 0, 0, 0], ["Sn", "4b", 0.5, 0.5, 0.5]], "relaxed_in": "r²SCAN", "starting_structure": "a measured one from the Crystallography Open Database"}, "notes_on_the_results": {"notes": ["The crystal was relaxed again in BEEF-vdW, from its ground state's magnetic order, and its volume grew by 4.1%.", "Formation energy: −0.202 eV per atom, with a spread of 0.137, from ferromagnetic fcc Ni (space group Fm-3m), α-Mn (space group I-43m, taken as ferrimagnetic, unlike the real metal) and grey Sn (space group Fd-3m)."], "on_the_method": {"uncertainty_of_the_calculation": {"formation energy": "0.14 eV per atom"}}}, "run_times": {"this_calculation": ["VASP, BEEF-vdW single point (4 atoms, 5×5×5 k-mesh, spin-polarised, light settings): 33 s on 16 vCPUs (AMD EPYC).", "The learned potential PET-OMat, finite-difference Hessian to precondition DFT's relaxation, 2 runs (4 atoms): 8 to 9 s each on 4 vCPUs (AMD EPYC).", "VASP, BEEF-vdW relaxation, 2 runs (4 atoms, spin-polarised): 2.4 min (7×7×7 k-mesh, 4 steps) and 4.6 min (2,000 k-points, 3 steps) on 16 vCPUs (AMD EPYC).", "VASP, BEEF-vdW single point with its error ensemble, 3 runs: from 30 s (2 atoms, 11×11×11 k-mesh) to 74 s (4 atoms, 2,000 k-points, spin-polarised) on 16 vCPUs, summing to 2.4 min.", "VASP, BEEF-vdW single point with its error ensemble (29 atoms, 6×6×6 k-mesh, spin-polarised): 30 min on 32 vCPUs (AMD EPYC).", "Together these used 19 vCPU-hours."]}}